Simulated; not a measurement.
{"material": "Fm-3m BaF₂(111) on Fm-3m Ir(110)", "what": "A dielectric film's permittivity, and the inverse capacitance of its ideal interface, calculated in r²SCAN+rVV10", "check_against_measurements": "The interface capacitance from this method failed its check against measurements, so it is only an ideal, abrupt interface's and shouldn't be taken for a real device's. On six measured capacitors it did worse than guessing, being about 60 m²/F too low for two of amorphous Al₂O₃, for which sapphire stood in, and from 7 too low to 9 too high for the others. The permittivities were far better than guessing, but also missed the bars that were set beforehand: the static one through a few crystals with soft modes, and the electronic one narrowly.", "cell": {"method": "Both lattices are from r²SCAN+rVV10 in VASP, and the electrode is strained to fit the film. This is the pair's smallest fit, whose faces needn't be those that would grow. The learned potential PET-MAD, with D3's dispersion, relaxed 32 placings and chose the endings and how the two lie. r²SCAN+rVV10 in our DFT code then relaxed the stack to 0.01 eV/Å, within any symmetry that it nearly had, and with the electrode's last 3 Å held where that potential left it. The DFT runs have no spin. It wasn't searched for unstable modes, and nothing tests whether the two would react.", "film": {"bulk_lattice_lengths_A": [6.155, 6.155, 6.155], "atoms": 90, "thickness_between_outer_atoms_A": 19.3, "plane_at_the_interface_before_relaxing": "5 F"}, "electrode": {"bulk_lattice_lengths_A": [3.833, 3.833, 3.833], "atoms": 64, "thickness_between_outer_atoms_A": 9.3, "plane_at_the_interface_before_relaxing": "8 Ir", "strain_in_the_plane": "+0.4% and −1.7%"}, "shortest_distance_across": "2.21 Å, from the electrode's Ir to the film's F"}, "definitions": "The permittivity is along the film's normal. For a film of thickness t, 1/C per area is t/(ε ε₀) plus this one interface's inverse capacitance, and a capacitor's other interface adds its own. t counts from where the film would begin if all its atoms had the density of its middle, and each Å by which that plane is moved into the film adds 11.29/ε m²/F. A negative value only means that the film acts thinner than t. The added oxide thickness is the same quantity in Å of SiO₂. The electrode's imperfect screening is included. A small part of that, the Fermi level's rise within its bands, was worked out from its levels outside the program. Here t counts from 1.14 Å above the electrode's highest atom. Our DFT code's own output counts t from the input's dielectric_boundary, midway between the two sides, and lacks that small part, so it prints another value.", "with_relaxed_ions": {"method": "r²SCAN+rVV10, on 4×3 k-points with 0.15 eV of Gaussian smearing. A charged sheet over the film draws in 3×10¹² electrons per cm², and the values come from a straight line through the potential's change in the film. The ions relax in its field, at 0 K, with the film free along its normal and in shear but clamped in its plane. Constant forces cancel those that the first relaxation left.", "program": "Our DFT code (PAW, 500 eV)", "known_error": "The permittivity was a median of 4% from measurements at room temperature, on 39 crystals, but four of the five measured above 30 came out 18 to 110% too high. The inverse capacitance failed its check, and in trials on about 40 stacks a thicker film, a tighter relaxation or an electrode's finer k-mesh moved it by up to 0.8 m²/F, but for one that then fell into another structure.", "errors_from_the_lines_bend_and_any_leak_alone": {"permittivity": 0.02, "inverse_capacitance_m2_per_F": 0.04}, "static_permittivity": 7.4, "inverse_interface_capacitance_m2_per_F": -1.0, "added_oxide_thickness_A": -0.3}, "with_frozen_ions": {"method": "r²SCAN+rVV10, on 4×3 k-points with 0.15 eV of Gaussian smearing. A charged sheet over the film draws in 3×10¹² electrons per cm², and the values come from a straight line through the potential's change in the film. The ions are frozen.", "program": "Our DFT code (PAW, 500 eV)", "known_error": "The permittivity was 5% too high on average, against 36 measured crystals. This inverse capacitance wasn't compared with measurements. A k-mesh twice as fine moved it by up to 0.3 m²/F on ten electrodes. VASP repeated it within 0.5 on five of the six stacks that had a value in both codes.", "errors_from_the_lines_bend_and_any_leak_alone": {"permittivity": 0.001, "inverse_capacitance_m2_per_F": 0.03}, "electronic_permittivity": 2.3, "inverse_interface_capacitance_m2_per_F": -1.2, "added_oxide_thickness_A": -0.4}, "bulk_crystal": {"method": "The dielectric response of the film's bulk crystal in r²SCAN+rVV10, along the film's normal, at 0 K and in a fixed cell", "program": "our DFT code", "known_error": "Against measurements, the electronic value was 5% too high on average (41 crystals). The static one was a median of 5% off (43), but up to 60% too high where a mode is soft, and over three times too high in rutile.", "pressure_at_this_lattice_GPa": 0.2, "static_permittivity": 7.33, "electronic_permittivity": 2.3}, "structure": {"about": "As relaxed above. The first 90 atoms are the film's.", "cell_in_the_plane_A": [[0.0, 7.539], [-10.881, -3.769]], "symbols": "F Ba F F Ba F F Ba F F Ba F F Ba F F Ba F F Ba F F Ba F F Ba F F Ba F F Ba F F Ba F F Ba F F Ba F F Ba F F Ba F F Ba F F Ba F F Ba F F Ba F F Ba F F Ba F F Ba F F Ba F F Ba F F Ba F F Ba F F Ba F F Ba F F Ba F Ir Ir Ir Ir Ir Ir Ir Ir Ir Ir Ir Ir Ir Ir Ir Ir Ir Ir Ir Ir Ir Ir Ir Ir Ir Ir Ir Ir Ir Ir Ir Ir Ir Ir Ir Ir Ir Ir Ir Ir Ir Ir Ir Ir Ir Ir Ir Ir Ir Ir Ir Ir Ir Ir Ir Ir Ir Ir Ir Ir Ir Ir Ir Ir", "positions_A": "-8.70 -0.01 36.86; -6.53 1.24 36.06; -8.70 2.50 35.15; -6.53 1.24 33.42; -8.70 2.50 32.51; -8.70 -0.01 31.62; -8.70 2.50 29.84; -8.70 -0.01 28.95; -6.53 1.24 28.05; -8.70 -0.01 26.28; -6.52 1.25 25.38; -8.70 2.50 24.50; -6.52 1.25 22.71; -8.70 2.50 21.84; -8.70 -0.02 20.95; -8.68 2.51 19.21; -8.70 -0.05 18.31; -6.64 1.26 17.52; -4.35 -0.01 36.86; -2.18 1.24 36.06; -4.35 2.50 35.15; -2.18 1.24 33.42; -4.35 2.50 32.51; -4.35 -0.01 31.62; -4.35 2.50 29.84; -4.35 -0.01 28.95; -2.18 1.24 28.05; -4.35 -0.01 26.28; -2.18 1.25 25.38; -4.35 2.50 24.48; -2.19 1.25 22.71; -4.35 2.51 21.80; -4.35 0.00 20.89; -4.35 2.52 19.12; -4.35 0.02 18.22; -2.07 1.26 17.52; -6.53 3.75 36.86; -4.35 5.01 36.06; -6.53 -1.27 35.15; -4.35 5.01 33.42; -6.53 -1.27 32.51; -6.53 3.76 31.62; -6.53 -1.27 29.84; -6.53 3.76 28.95; -4.35 5.01 28.05; -6.53 3.76 26.28; -4.35 5.01 25.38; -6.52 -1.27 24.49; -4.35 5.02 22.71; -6.52 -1.27 21.82; -6.52 3.77 20.90; -6.50 -1.27 19.16; -6.56 3.77 18.24; -4.35 5.03 17.52; -10.88 3.75 36.86; -8.70 -2.53 36.06; 0.00 2.50 35.15; -8.70 -2.53 33.42; 0.00 2.50 32.51; 0.00 -0.01 31.62; -10.88 -1.27 29.84; 0.00 -0.01 28.95; -8.70 -2.52 28.05; 0.00 -0.01 26.28; -8.70 -2.52 25.39; -10.88 -1.27 24.50; -8.70 -2.52 22.72; -0.01 2.50 21.84; -0.01 7.52 20.95; -0.02 2.51 19.21; 0.00 7.49 18.31; -8.85 -2.51 17.53; -2.18 3.75 36.86; 0.00 5.01 36.06; -2.18 6.27 35.15; -10.88 1.24 33.42; -2.18 6.27 32.51; -2.18 3.76 31.62; -2.18 6.27 29.84; -2.18 3.76 28.95; -10.88 1.24 28.05; -2.18 3.76 26.28; 0.00 5.02 25.39; -2.18 6.27 24.49; -0.01 5.02 22.72; -2.19 6.27 21.82; -2.18 3.77 20.90; -2.20 6.27 19.16; -2.15 3.77 18.24; -10.74 1.26 17.53; -5.71 -0.25 6.00; -4.35 5.40 7.21; -5.71 -0.25 8.62; -4.35 5.40 9.99; -5.71 -0.26 11.30; -4.35 5.40 12.73; -5.70 -0.26 14.09; -4.35 5.39 15.34; -5.71 3.52 6.00; -4.35 1.63 7.21; -5.71 3.52 8.62; -4.35 1.63 10.00; -5.71 3.52 11.30; -4.35 1.63 12.63; -5.72 3.52 14.08; -4.35 1.65 15.23; -8.43 -0.25 6.00; -7.07 -2.14 7.21; -8.43 -0.25 8.62; -7.08 -2.14 10.00; -8.43 -0.24 11.30; -7.08 -2.14 12.65; -8.43 -0.23 14.09; -7.08 -2.12 15.25; -8.43 3.52 6.00; -7.07 1.63 7.21; -8.43 3.52 8.62; -7.08 1.63 9.99; -8.44 3.51 11.30; -7.07 1.63 12.73; -8.43 3.49 14.11; -7.03 1.63 15.34; -0.27 3.52 6.00; -9.79 -2.14 7.21; -0.27 3.52 8.62; -9.79 -2.14 10.00; -0.27 3.51 11.30; -9.79 -2.14 12.72; -0.27 3.49 14.11; -9.73 -2.14 15.32; -0.27 7.29 6.00; -9.79 1.63 7.21; -0.27 7.29 8.62; -9.79 1.63 10.00; -0.27 7.29 11.30; -9.80 1.63 12.72; -0.27 7.31 14.09; -9.86 1.63 15.32; -2.99 3.52 6.00; -1.63 1.63 7.21; -2.99 3.52 8.62; -1.63 1.63 9.99; -2.99 3.52 11.29; -1.63 1.63 12.73; -2.99 3.52 14.08; -1.67 1.63 15.34; -2.99 -0.25 6.00; -1.63 5.40 7.21; -2.99 -0.25 8.62; -1.63 5.40 10.00; -2.99 -0.26 11.30; -1.63 5.40 12.65; -3.00 -0.26 14.09; -1.63 5.41 15.25"}, "run_times": ["structure search with the learned potential PET-MAD and D3 (154 atoms): 233 s on 16 vCPUs (AMD EPYC).", "r²SCAN+rVV10 relaxation of the stack in our DFT code (154 atoms): 1,179 s on 16 vCPUs (Intel Xeon).", "r²SCAN+rVV10 gating of the stack with frozen ions in our DFT code (154 atoms): 1,190 s on 32 vCPUs (AMD EPYC).", "r²SCAN+rVV10 gating of the stack with relaxed ions in our DFT code (154 atoms): 4,350 s on 60 vCPUs (Intel Xeon).", "r²SCAN+rVV10 dielectric response of the bulk crystal in our DFT code (3 atoms): 16 s on 16 vCPUs (AMD EPYC)."]}